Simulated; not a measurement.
{"material": "A free film of monoclinic (P2₁/c) Hf0.5Zr0.5O2 with (110) faces, 8 layers of cations thick, at its crystal's own lattice, with 3 × (H2O taken up) on each face of the cell", "series": ["A free film of monoclinic (P2₁/c) Hf0.5Zr0.5O2 with (110) faces, 8 layers of cations thick, at its crystal's own lattice, with both faces ended alike. What changes is the ending.", "A free film of a compound in the phase monoclinic (P2₁/c) with (110) faces, 8 layers of cations thick, at its crystal's own lattice, with 3 × (H2O taken up) on each face of the cell. What changes is the compound.", "A free film of Hf0.5Zr0.5O2 with faces that come from the fluorite cube's {110}, 8 layers of cations thick, at its crystal's own lattice, with 3 × (H2O taken up) on each face of the cell. What changes is the phase and its face.", "A free film of monoclinic (P2₁/c) Hf0.5Zr0.5O2 with (110) faces, 8 layers of cations thick, at its crystal's own lattice, with n × (H2O taken up) on each face of the cell. What changes is the number n."], "method": "Plane-wave PAW DFT in VASP 6.6.1, with static nuclei and a 600 eV cutoff, on a neutral periodic film of Zr8Hf8O38H12 with 14 Å of vacuum and a dipole correction. It was cut from the crystal's r²SCAN+rVV10 structure (indexed on a cell of 5.109, 5.208 and 5.269 Å at 90.0°, 99.2° and 90.0°), with a face of 5.269 × 7.295 Å at 96.4°. Hf and Zr fill alternate planes, which cross the film. Energies are on a 2×1 k-mesh that is shifted off Γ. Levels are on a 2×2 one with Γ, which can miss a band's edge, and so are HSE06's energies, as differences from r²SCAN+rVV10's. One-shot HSE06 is HSE06's energy and levels on r²SCAN+rVV10's orbitals, without self-consistency. There is no vibrational energy, substrate or electrode. The learned potential PET-MAD, with an electrostatic term of ours, relaxed 1327 arrangements of a face on 1 cut of the crystal, with the inside held, and then 48 whole films. With its steps, r²SCAN+rVV10 relaxed 3 structures, and this is the lowest that keeps the phase. The others ended +0.08 and +0.10 eV from it. No larger cell was searched, and no other phase unless the film fell into it. Every atom was free, with no symmetry. The other functionals' values are single points on that structure and on its crystal's. By our own marks, a film keeps its phase if at most a twentieth of its middle layers' bonds break, as few are new, and as vectors they lie within 0.42 Å of the crystal's on average. A bond that moves by over 1.2 Å counts as broken.", "known_errors": ["r²SCAN+rVV10's adsorption energies of water, with no vibrations, against 10 heats measured on oxides' powders: 39% off on average (our mark is 25%), and 10 are too large in size; the changes between them are 59% off (mark 50%), and 26 of 33 go the right way. This missed our marks.", "r²SCAN+rVV10's adsorption energies of water and ammonia, with no vibrations, against 6 from thermal desorption off single faces of TiO2 and MgO: 24% off on average (our mark is 25%), and 5 are too large in size; the changes between them are 40% off (mark 50%), and 6 of 6 go the right way. This met our marks.", "r²SCAN+rVV10's surface energies with water, against 7 measured on powders: 62% off on average (our mark is 25%), and 0 are too large in size; the changes between them are 92% off (mark 50%), and 13 of 17 go the right way. This missed our marks.", "The crystals' ionisation energies in HSE06, one-shot or self-consistent, against 9 from photoemission on oxides and GaN: 7% off on average (our mark is 10%), and 3 are too large in size; the changes between them are 71% off (mark 50%), and 24 of 27 go the right way. This missed our marks.", "A search with twice the effort, from another seed, found a lower form, by over 0.02 J/m², in 3 of 34 films with an ending or moved ions that keep their phase. The largest gain was 0.09 J/m², or 8% of their mean surface energy.", "The records give the forms so found, but a film with no such start may have missed as much.", "With hydrogen on the faces, the levels depend on which of several nearly tied arrangements is lowest. In 33 of our first 94 watered films with several forms, those within 0.1 eV of each other differed by over 0.5 eV in the vacuum's step, and by up to 1.9 eV, or 30% of an ionisation energy.", "In PBEsol, Quantum ESPRESSO's energies for each area differ from VASP's by 1.1% on average, in 82 of our bare films.", "On average over the 306 of our bare Hf0.5Zr0.5O2 films that had both, one-shot HSE06 differs from self-consistent HSE06 by 0.2% in the energy for each area, +0.05 eV (+0.6%) in the ionisation energy and +0.13 eV (+2.4%) in the gap."], "thickness_at_the_crystal's_density_nm": 1.45, "r²SCAN+rVV10_phase": "Of the 78 bonds that its middle has as cut, it has broken 0, and it has made 0 new. As vectors they lie 0.04 Å from the crystal's. The coordination there is 6.7. So it keeps its phase.", "energies": {"about": "The film's energy over that of its crystal and the gases, for the area of its two faces, so it's their mean. The cell takes up 6 H2O, as free molecules at 0 K.", "surface_energy_J_per_m2": {"r²SCAN+rVV10": -0.276, "r²SCAN": -0.318, "PBEsol": -0.361, "LDA": -0.647, "one-shot HSE06": -0.209}, "the_compound's_usual_phase": "monoclinic (P2₁/c)", "the_film's_energy_over_that_phase's_crystal_and_the_gases_meV_per_cation": {"r²SCAN+rVV10": -81.8, "r²SCAN": -94.6, "PBEsol": -107.5, "LDA": -192.6, "one-shot HSE06": -62.2}, "its_own_crystal's_part_of_that_meV_per_cation": {"r²SCAN+rVV10": 0.4, "r²SCAN": 0.3, "PBEsol": 0.1, "LDA": 0.3, "one-shot HSE06": 0.1}, "coverage": "7.85 × (H2O taken up) per nm²", "energy_of_the_change_from_the_bare_film_eV": {"for": "each (H2O taken up)", "r²SCAN+rVV10": -1.653, "r²SCAN": -1.505, "PBEsol": -1.44, "LDA": -1.817, "one-shot HSE06": -1.313, "methods_agree_on_the_sign": "yes"}}, "r²SCAN+rVV10_stress": {"about": "The film's stress beyond its crystal's, as the mean of its two faces. It's positive where a face would shrink, and x is along the cell's first axis.", "surface_stress_N_per_m": {"xx": 0.81, "yy": 0.26, "xy": 0.43}}, "levels_eV": {"the_top's_vacuum_over_the_bottom's": {"r²SCAN+rVV10": -0.11, "r²SCAN": -0.11, "PBEsol": -0.1, "LDA": -0.08}, "about_the_edges": "Against the vacuum beside each face. The film's own edges are its last filled and first empty levels, wherever in the film they lie. The crystal's edges are those of the bulk, placed by the mean potential at the middle layers' cations, so they leave out surface states and confinement.", "the_film's_own_edges": {"r²SCAN+rVV10": {"top": {"ionisation_energy": 6.14, "electron_affinity": 1.64}, "bottom": {"ionisation_energy": 6.25, "electron_affinity": 1.75}, "gap": 4.49}, "one-shot HSE06": {"top": {"ionisation_energy": 6.88, "electron_affinity": 1.19}, "bottom": {"ionisation_energy": 6.99, "electron_affinity": 1.3}, "gap": 5.69}}, "the_crystal's_edges": {"r²SCAN+rVV10": {"top": {"ionisation_energy": 6.11, "electron_affinity": 1.79}, "bottom": {"ionisation_energy": 6.22, "electron_affinity": 1.9}, "gap": 4.32}, "one-shot HSE06": {"top": {"ionisation_energy": 6.85, "electron_affinity": 1.34}, "bottom": {"ionisation_energy": 6.96, "electron_affinity": 1.45}, "gap": 5.5}}, "change_in_the_crystal's_ionisation_energy_from_the_bare_film_as_the_faces'_mean": {"r²SCAN+rVV10": 0.04, "one-shot HSE06": 0.04, "methods_agree_on_the_sign": "too close to tell"}}, "r²SCAN+rVV10_structure": {"about": "Coordinations are Hoppe's effective ones, with their weighted bond lengths. An anion's charge is Bader's, with its hydrogens'. A face's anions are those down to 1.2 Å under its outer layer of cations.", "space_group_within_0.05_A": "P1", "its_cut_leaves_two_like_faces": true, "the_crystal": {"coordination": 6.7, "bond_A": 2.134, "bader_charge_e": 2.66, "anions": ["4 O on 3 cations at 2.09 Å, -1.31 e", "4 O on 4 cations at 2.20 Å, -1.36 e"]}, "layers_of_cations_from_the_top": {"coordination": [6.6, 6.8, 6.7, 6.8, 6.8, 6.7, 6.8, 6.6], "bond_A": [2.131, 2.136, 2.136, 2.136, 2.136, 2.136, 2.134, 2.133], "bader_charge_e": [2.68, 2.67, 2.66, 2.67, 2.67, 2.67, 2.67, 2.69]}, "spacings_between_them_A": [1.564, 2.067, 1.544, 2.089, 1.543, 2.068, 1.566], "their_changes_from_the_crystal's_percent": [3.4, -2.0, 2.1, -1.0, 2.0, -2.0, 3.6], "each_face's_anions_and_any_foreign_ones_inside": {"top": ["3 O on 3 cations at 2.09 Å, -1.30 e", "2 OH on 1 cation at 2.11 Å, -0.70 e", "1 OH on 2 cations at 2.17 Å, -0.69 e", "1 OH on 3 cations at 2.27 Å, -0.69 e", "1 OH2 on 1 cation at 2.20 Å, -0.01 e"], "bottom": ["3 O on 3 cations at 2.09 Å, -1.30 e", "2 OH on 1 cation at 2.11 Å, -0.70 e", "1 OH on 2 cations at 2.14 Å, -0.68 e", "1 OH on 3 cations at 2.27 Å, -0.69 e", "1 OH2 on 1 cation at 2.21 Å, -0.02 e"]}, "cell_A": [[5.269, 0.0, 0.0], [-0.817, 7.249, 0.0], [0.0, 0.0, 31.4]], "fractional_positions": {"H": "0.8628 0.1752 0.7778; 0.0148 0.7801 0.7757; 0.2467 0.0481 0.7594; 0.4968 0.1968 0.7526; 0.5038 0.5232 0.7356; 0.6336 0.9705 0.7277; 0.4143 0.8308 0.2733; 0.5355 0.2740 0.2651; 0.5445 0.6086 0.2466; 0.7953 0.7579 0.2406; 0.0211 0.0322 0.2255; 0.1811 0.6328 0.2222", "O": "0.1604 0.8260 0.7589; 0.3021 0.1828 0.7536; 0.7927 0.1906 0.7499; 0.3926 0.5064 0.7112; 0.5649 0.8870 0.7051; 0.9071 0.5303 0.7029; 0.0655 0.0113 0.6811; 0.7370 0.2375 0.6644; 0.2578 0.3448 0.6438; 0.4065 0.7329 0.6385; 0.9047 0.7265 0.6372; 0.4731 0.0323 0.5935; 0.9757 0.0449 0.5913; 0.6304 0.4268 0.5899; 0.1448 0.5290 0.5670; 0.8256 0.7622 0.5484; 0.3400 0.8569 0.5272; 0.9852 0.2429 0.5238; 0.4856 0.2514 0.5223; 0.5548 0.5494 0.4780; 0.0553 0.5593 0.4762; 0.7056 0.9460 0.4740; 0.2205 0.0445 0.4522; 0.9020 0.2778 0.4334; 0.4153 0.3757 0.4114; 0.0645 0.7571 0.4087; 0.5667 0.7683 0.4067; 0.1362 0.0751 0.3630; 0.6341 0.0674 0.3618; 0.7859 0.4601 0.3572; 0.3069 0.5683 0.3362; 0.9815 0.7947 0.3192; 0.1330 0.2721 0.2976; 0.4829 0.9120 0.2963; 0.6495 0.2918 0.2892; 0.2527 0.6141 0.2498; 0.7399 0.6227 0.2458; 0.8808 0.9801 0.2427", "Hf": "0.0701 0.2812 0.7021; 0.6279 0.4955 0.6529; 0.1707 0.7987 0.5853; 0.7034 0.0158 0.5366; 0.2495 0.3157 0.4701; 0.7823 0.5291 0.4204; 0.3270 0.8354 0.3562; 0.8709 0.0456 0.3063", "Zr": "0.1681 0.7580 0.6947; 0.7126 0.9688 0.6443; 0.2570 0.2758 0.5802; 0.7901 0.4893 0.5306; 0.3358 0.7888 0.4640; 0.8692 0.0062 0.4154; 0.4116 0.3095 0.3479; 0.9711 0.5232 0.2980"}}, "run_times": ["a crystal's r²SCAN+rVV10 relaxation in VASP, with steps from PET-MAD, 2 runs (12 atoms): 255 to 263 s each on 16 vCPUs (AMD EPYC).", "a search of the faces with the learned potential PET-MAD, 5 runs (48 to 66 atoms): 259 to 1,104 s each on 16 vCPUs (AMD EPYC, Intel Xeon).", "a film's r²SCAN+rVV10 relaxation in VASP, with steps from PET-MAD, 4 runs (48 to 66 atoms): 281 to 1,018 s each on 16 vCPUs (AMD EPYC, Intel Xeon).", "relaxations with the learned potential PET-MAD, 2 runs (48 to 66 atoms): 29 to 42 s each on 8 vCPUs (AMD EPYC).", "a film's single points in VASP, in r²SCAN+rVV10, r²SCAN, PBEsol and the LDA, with Bader's charges by critic2, 2 runs (48 to 66 atoms): 765 to 829 s each on 16 vCPUs (AMD EPYC).", "a film's one-shot HSE06 single point in VASP, after one in r²SCAN+rVV10, 2 runs (48 to 66 atoms): 810 to 1,209 s each on 16 vCPUs (AMD EPYC).", "a crystal's single points in VASP, in r²SCAN+rVV10, r²SCAN, PBEsol and the LDA, with Bader's charges by critic2 (12 atoms): 167 s on 8 vCPUs (AMD EPYC).", "a crystal's one-shot HSE06 single point in VASP, after one in r²SCAN+rVV10, 3 runs (12 atoms): 180 to 282 s each on 8 vCPUs (AMD EPYC).", "a crystal's single points in VASP, in r²SCAN+rVV10, r²SCAN, PBEsol and the LDA, with Bader's charges by critic2, 2 runs (12 atoms): 261 to 322 s each on 16 vCPUs (AMD EPYC).", "a film's HSE06 single point in VASP, after one in r²SCAN+rVV10 (48 atoms): 5,384 s on 32 vCPUs (AMD EPYC).", "a crystal's HSE06 single point in VASP, after one in r²SCAN+rVV10 (12 atoms): 856 s on 32 vCPUs (AMD EPYC).", "a molecule's r²SCAN+rVV10 relaxation in VASP, and its single points in the other functionals (3 atoms): 457 s on 16 vCPUs (AMD EPYC)."]}